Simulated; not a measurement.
{"formula": "Mn2TiSi", "space_group": "Fm-3m", "property": "optical response and colour of a metal", "method": {"name": "r²SCAN", "program": "dft", "known_error": "In our tests on 21 metals, its reflectance near 633 nm missed the measured one by 4 percentage points in the median, but by 19 to 28 in copper, TiN and AuAl₂, and in an earlier test by 38 in VN."}, "notes": ["The spectrum is that of independent particles, without local fields or spin–orbit coupling. The free electrons' damping isn't calculated, but taken as 0.1 eV. The transitions between bands are smeared by 0.1 eV, and their lifetimes, which would smooth peaks and dips, are left out.", "A reflectance is a flat surface's at normal incidence, and the colour is that of its mirror reflection in daylight. They and ε are means over polarisations. The film is free-standing and has that mean ε, and the sunlight is AM1.5G. The sphere is far smaller than the wavelength, and a value for a range is a mean over photon energy. The dip is the lowest clear local minimum from 390 to 750 nm, and its place is only rough.", "These are the figures of the magnetic order that is given, and can change much with that order. The plasma energy and colour can be far off if the moments are false.", "The lowest plasmon is taken as the first energy at which ε₁ rises through zero with an ε₂ under 2, or under 5 if that zero is sharp. The strongest peak of energy loss can lie far higher. Over 8 eV ε₁ often grazes zero, so the plasmon can be many eV wide, and another zero could have counted. Its energy hasn't been tested against measurement.", "The remaining notes are on the crystal's structure and ground state.", "r²SCAN can give a metal moments that are too large, or that the real one lacks, and can choose the wrong order."], "values": {"unscreened_plasma_energy_of_free_electrons_eV": 3.19, "lowest_plasmon_eV": 21.08, "interband_onset_eV": null, "reflectance_percent": {"450 nm": 54, "550 nm": 54, "633 nm": 54, "650 nm": 53}, "permittivity_at_633_nm": {"ε1": 21, "ε2": 26}, "dip_in_reflectance": {"wavelength_nm": 480, "reflectance_percent": 51}, "interband_ε2": {"0.5 eV": 28, "0.75 eV": 22, "1 eV": 17, "1.25 eV": 14, "1.5 eV": 15, "2 eV": 27, "3 eV": 24, "5 eV": 11}, "colour_CIELAB": {"L*": 78, "a*": 1, "b*": 1, "C*": 1}, "sunlight_absorbed_by_an_opaque_piece_percent": 49, "daylight_through_a_10_nm_film_percent": 16, "absorption_of_a_small_sphere_in_water_um2_per_um3": {"400 to 700 nm": 8.0, "700 to 1350 nm": 3.4}, "mean_interband_ε2_from_800_to_2500_nm": 18}, "structure": {"cell": {"a": 5.75}, "sites": [["Mn", "8c", 0.25, 0.25, 0.25], ["Ti", "4a", 0, 0, 0], ["Si", "4b", 0.5, 0.5, 0.5]], "relaxed_in": "r²SCAN", "starting_structure": "a calculated one from the Open Quantum Materials Database"}, "ground_state": {"method": "r²SCAN", "program": "dft", "energy_above_hull_meV_per_atom": 90, "magnetic_order": "ferrimagnetic"}, "notes_on_the_results": {"notes": ["The mean ε₁ first rises through zero at 0.62 eV, but with an ε₂ of 28 that is too damped to count as a plasmon. The lowest zero that is sharp, or has little loss, is the plasmon at 21.08 eV.", "Up to 8 eV, the mean ε₂ of the transitions between bands has local peaks of 28 at 2.1 eV, 26 at 2.8 eV and 25 at 4.4 eV. It is already over 1 at 0.3 eV, the lowest energy that is looked at, so no onset is given. A clear window, in which it stays under 1 just above the plasmon, is looked for only where the plasmon lies under 5 eV.", "Between 0.5 and 5 eV, a small sphere of it in water absorbs with its most prominent peak at 3.44 eV, where its cross-section for each volume is 23 μm² per μm³ and ε is 1.1 + 15i. By 5 eV that cross-section has risen further, to 43. The sphere's plasmon needs ε₁ near −3.5 and a small ε₂."]}, "run_times": {"this_property": ["r²SCAN single point with independent-particle optics (4 atoms, 16×16×16 k-mesh, 56 bands, k·p interpolation between the k-points, spin-polarised): 67 s on 4 vCPUs (Intel Xeon)."]}}